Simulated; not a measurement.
{"formula": "Ti8V2Ir", "space_group": "C2/m", "property": "orbital make-up of the electronic states", "method": {"name": "r²SCAN, with Löwdin's projections of the states", "program": "our DFT code", "known_error": "In our tests on 61 crystals, our DFT code and VASP agreed within 0.05 eV on a centre and 1 point on a share nine times in ten, but another choice of orbitals often changes a share by 10 to 60% of itself, and typically moves a centre by 0.1 eV, or by 0.3 for an early metal's d and 0.7 for a metal's p."}, "notes": ["Our DFT code projects the states on free atoms' orbitals, made orthogonal by Löwdin's method, and our own script averages over energy, so counts and shares are approximate.", "A shell's centre is the mean energy of the middle 80% of its filled states, over all its element's atoms, and its marks are the means around their 10% and 90% points. Its count includes its share of the bonds, so a formally empty shell has one too.", "Energies are from the Fermi level, and states are counted down to −12 eV, or −17 for Ti 3d and V 3d. A shell may have gaps between its marks, so its centre is a mean and needn't be a level. Weight in a distant band can pull a mark far out, and the centre too.", "Densities of states are of both spins, and are converged to about 5%, except beside narrow peaks and in dips. Those at the Fermi level are averaged over about 0.1 eV, so beside a steep edge they take in its tail.", "The rest of the states lies in shells that aren't named, such as most elements' outer s, or in no orbital, as between the atoms. Most metals' empty p shells aren't projected on, so their neighbours' counts and shares take in part of that weight.", "These states are calculated without spin–orbit coupling, which would split Ir 5d.", "The remaining notes are on the crystal's structure and ground state.", "r²SCAN can give a metal moments that are too large, or that the real one lacks, and can choose the wrong order."], "values": {"filled_shells": {"Ti 3d": {"electrons_per_atom": 3.0, "centre_eV": -1.39, "lower_mark_eV": -3.4, "upper_mark_eV": -0.3}, "V 3d": {"electrons_per_atom": 3.9, "centre_eV": -1.39, "lower_mark_eV": -2.3, "upper_mark_eV": -0.5}, "Ir 5d": {"electrons_per_atom": 8.0, "centre_eV": -3.58, "lower_mark_eV": -4.1, "upper_mark_eV": -2.2}}, "states_at_the_fermi_level_per_eV_per_atom": 0.78, "mean_states_per_eV_per_atom_in_ranges_from_the_fermi_level": {"−1.5 to 0 eV": 1.29, "−0.3 to 0 eV": 0.89, "0 to 0.3 eV": 0.86, "0 to 1.5 eV": 1.08}, "shares_at_the_fermi_level_percent": {"Ti 3d": 68, "V 3d": 10, "Ir 5d": 2, "the rest": 20}, "states_at_the_fermi_level_per_eV_per_atom_of_its_element": {"Ti 3d": 0.73, "V 3d": 0.43, "Ir 5d": 0.13}}, "structure": {"cell": {"a": 15.012, "b": 4.458, "c": 5.336, "beta": 90.86}, "sites": [["Ti", "4i", 0.0859, 0, 0.4263], ["Ti", "4i", 0.1763, 0, 0.9067], ["Ti", "4i", 0.3548, 0, 0.7864], ["Ti", "4i", 0.4551, 0, 0.2657], ["V", "4i", 0.2695, 0, 0.3518], ["Ir", "2a", 0, 0, 0]], "relaxed_in": "r²SCAN", "starting_structure": "a calculated one from the Alexandria database"}, "ground_state": {"method": "r²SCAN", "program": "our DFT code", "energy_above_hull_meV_per_atom": 13, "magnetic_order": "antiferromagnetic"}, "notes_on_the_results": {"notes": ["Within 1.5 eV of the Fermi level the density of states, per eV and atom and averaged over about 0.1 eV, is highest (1.67) at −1.10 eV. It stays above half of that from −2.38 to −0.12 eV, which reaches beyond those 1.5 eV. Within 1.5 eV of the Fermi level it is lowest (0.78) at the Fermi level."]}, "run_times": {"this_property": ["Our DFT code, r²SCAN single point with density of states (22 atoms, 8×8×8 k-mesh, 15×15×15 k-mesh for the density of states, spin-polarised): 6.8 min on 16 vCPUs (AMD EPYC)."]}}